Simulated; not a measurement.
{"formula": "W3MoAl", "space_group": "C2/m", "property": "plasma frequency and Fermi velocity", "method": {"name": "r²SCAN", "program": "The DFT code and BoltzTraP2 26.3.1", "known_error": "In our tests on 28 metals, its plasma frequencies missed the measured ones by 13% in the median and were mostly too high, most of all in the magnets Fe and FeSn, at 1.7 and 2.6 times the measured."}, "notes": ["BoltzTraP2 interpolated the bands from 7757 irreducible k-points. The sums over the Fermi surface are at 300 K, without spin–orbit coupling. The plasma frequency is Drude's, unscreened. All electrons are taken to have one mean free path λ, which isn't calculated. Correlations that make electrons heavier are left out."], "structure": {"cell": {"a": 9.913, "b": 3.174, "c": 9.914, "beta": 90.18}, "sites": [["W", "4i", 0.0432, 0, 0.1517], ["W", "4i", 0.1506, 0, 0.4579], ["W", "4i", 0.3492, 0, 0.0422], ["Mo", "4i", 0.4578, 0, 0.3483], ["Al", "4i", 0.2489, 0, 0.7493]], "relaxed_in": "r²SCAN", "starting_structure": "a calculated one from the Alexandria database"}, "values": {"plasma_frequency_eV": 3.53, "rms_fermi_velocity_1e5_m_per_s": 3.94, "resistivity_times_mean_free_path_1e-16_ohm_m2": 16.7, "lowest_plasma_frequency_eV": 3.49, "highest_plasma_frequency_eV": 3.59, "resistivity_times_mean_free_path_along_best_axis_1e-16_ohm_m2": 15.7, "resistivity_times_mean_free_path_along_worst_axis_1e-16_ohm_m2": 17.7}, "ground_state": {"method": "r²SCAN", "program": "dft", "energy_above_hull_meV_per_atom": 93, "magnetic_order": "none"}, "notes_on_the_results": {"notes": ["The plasma frequency is 3.59 eV at 11° from the normal to the bc plane, 3.51 along b and 3.49 at 11° from c, with a root mean square of 3.53. On their own k-mesh, these sums have 0.48 states per eV and atom at the Fermi level.", "The resistivity times λ is 15.7 × 10⁻¹⁶ Ω m² at 14° from the normal to the bc plane, 16.7 at 14° from c and 17.7 along b, with a harmonic mean of 16.7."]}, "run_times": {"this_property": ["r²SCAN single point with band energies, 15 runs (10 atoms, 288 k-points): from 16 s (bands at 128 k-points) to 39 s (bands at 320 k-points) on 16 vCPUs (Intel Xeon), summing to 7.0 min.", "BoltzTraP2, band interpolation and Boltzmann transport, 4 runs (10 atoms, 7 bands): from 3 s (128 irreducible k-points) to 39 s (2,731 irreducible k-points) on 4 vCPUs (AMD EPYC), summing to 52 s.", "BoltzTraP2, band interpolation and Boltzmann transport (10 atoms, 7 bands, 7,757 irreducible k-points): 2.5 min on 32 vCPUs (AMD EPYC).", "Together these used 3.2 vCPU-hours."]}}